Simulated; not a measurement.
{"formula": "MgCd2ZnSe4", "space_group": "I-4", "property": "point defect", "of": {"defect": "Se vacancy"}, "method": {"name": "DD-RSH-CAM supercell at one k-point, with the atoms held where r²SCAN+rVV10 left them after a search in PBEsol, and corrected for its size", "program": "VASP 6.6.1, with our DFT code for the band gap and the permittivities, and pydefect 0.10.1 for the correction", "known_error": "Seven anion vacancies' levels were 0.2 eV from measured ones on average."}, "notes": ["Charges from +2 to 0 were calculated, in a supercell of 48 atoms whose images lie 11.1 Å apart. There, at one mean-value k-point, away from Γ, VASP relaxed seven defect structures with PBEsol, and then, with r²SCAN+rVV10, the best at each charge that the defect held. A relaxation stops, often at its first step in the second functional, once it is predicted to gain under 4 meV more in the first or 8 meV in the second, and that gain is counted. One that runs out of steps may have up to 50 meV left. The size correction (after Kumagai and Oba) uses a static permittivity of 8.8.", "VASP then ran DD-RSH-CAM on four of the defect's structures and on the perfect cell, with the atoms held. Those are the states that were stable in r²SCAN or might become so, and the hybrid hasn't tested any other charge. The valence-band top is the perfect cell's highest level, moved by r²SCAN's step from its k-point to the true top, and the gap of 2.9 eV is DD-RSH-CAM's by our DFT code. DD-RSH-CAM's share of exact exchange falls from 100% at short range to 17% at long range, which is the inverse of the crystal's electronic permittivity, and is half way between at 0.4 Å.", "The remaining notes are on the crystal's structure and ground state.", "The gap in r²SCAN+rVV10 is typically 20 to 30% too narrow, by our tests."], "caution": "Some of these results are doubtful; see the notes after them.", "values": {"host_band_gap_eV": 2.85, "stable_charges": [2, 0], "further_charges_may_be_stable": true, "transition_levels": [{"charges": "+2/0", "above_valence_band_eV": 1.66, "below_conduction_band_eV": 1.19}]}, "structure": {"cell": {"a": 5.946, "c": 11.843}, "sites": [["Mg", "2a", 0, 0, 0], ["Cd", "2b", 0, 0, 0.5], ["Cd", "2c", 0, 0.5, 0.25], ["Zn", "2d", 0, 0.5, 0.75], ["Se", "8g", 0.2299, 0.2579, 0.8716]], "relaxed_in": "r²SCAN+rVV10", "starting_structure": "a calculated one from the Open Quantum Materials Database"}, "ground_state": {"method": "r²SCAN+rVV10", "program": "our DFT code", "energy_above_hull_meV_per_atom": 12, "magnetic_order": "none"}, "notes_on_the_results": {"notes": ["As the Fermi level rises through the gap, the defect's charge goes from +2 to 0. (+2/0) lies 1.66 eV above the valence-band top and 1.19 eV below the conduction-band bottom. It takes more than one electron at once (negative U), and there the charge +1 lies 0.41 eV higher. No negative state was found to be stable in the gap.", "Counting from the valence-band top, the study from r²SCAN+rVV10's energies, in HSE06's gap of 2.2 eV, has (+2/0) at 1.07 eV. That puts (+2/0) 1.16 eV below HSE06's conduction-band bottom.", "At a charge of +2, its nearest Zn (at first 2.45 Å away) moves about 0.65 Å outwards, its nearest Mg (at first 2.56 Å away) moves about 0.55 Å outwards, and its 2 nearest Cd (at first 2.64 Å away) move about 0.6 Å outwards. At a charge of 0, its nearest Zn (at first 2.45 Å away) moves about 0.6 Å outwards, its nearest Mg (at first 2.56 Å away) moves about 0.2 Å inwards, and its 2 nearest Cd (at first 2.64 Å away) move about 0.7 Å inwards.", "No run was made at a negative charge, since the search stops where PBEsol shows no level of the defect's own for more electrons, so such a state isn't ruled out."]}, "run_times": {"this_property": ["Our DFT code, r²SCAN DFPT permittivity and Born charges with their ground state (8 atoms, 75 k-points, further k-points of its own for the field's response): 2.8 min on 4 vCPUs (Intel Xeon Platinum 8375C).", "Our DFT code, RPA@r²SCAN dielectric matrix at one q-point with its ground state (8 atoms, 4 k-points, 873 empty bands, 150 eV screening cutoff): 25 s on 16 vCPUs (AMD EPYC).", "Our DFT code, DD-RSH-CAM single point (8 atoms, 4×4×4 k-mesh): 55 s on 16 vCPUs (AMD EPYC).", "Our DFT code, r²SCAN single point, 2 runs (8 atoms): 6 s (4×4×4 k-mesh) and 14 s (200 k-points) on 4 vCPUs.", "Our DFT code, r²SCAN single point with band energies, 3 runs (8 atoms): from 11 s (4×4×4 k-mesh, bands at 62 k-points) to 14 s (5×5×5 k-mesh, bands at 4 k-points) on 4 vCPUs, summing to 39 s.", "Our DFT code, HSE06 single point (8 atoms, 4×4×4 k-mesh): 39 s on 16 vCPUs (AMD EPYC).", "Our DFT code, r²SCAN DFPT Γ-point phonons, permittivity and Born charges with their ground state (8 atoms, 75 k-points, further k-points of its own for the field's response): 43 s on 16 vCPUs (AMD EPYC).", "pydefect, finite-size charge corrections, 12 runs: 2 to 4 s each on 4 vCPUs, summing to 31 s.", "Its runs, timed or not, include those on the perfect crystal, and the semilocal search for the defect's structures."]}}